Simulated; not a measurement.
{"formula": "KAuF6", "space_group": "R-3m", "property": "phonon spectrum", "method": {"name": "harmonic phonons by finite displacements in r²SCAN", "program": "Our DFT code for the forces and phonopy 4.13 for the interpolation, with our own scripts for the force constants and sums", "known_error": "In our tests of r²SCAN, 11 of 136 crystals with a measured structure had an imaginary mode, and in 7 crystals whose lowest mode was at 20i to 73i cm⁻¹, VASP's lay within 9 cm⁻¹ of it."}, "notes": ["The force constants are from frozen waves at 6 distinct wavevectors, on a superlattice that is at least 13 Å across.", "The LO–TO splitting is from Born charges and ε∞ found by perturbation theory in our DFT code with r²SCAN.", "The optical frequencies at Γ are without the shift of the longitudinal modes.", "The zone's boundary is listed only where a wave doubles the cell.", "The dispersion's lines are in the reciprocal axes of the conventional cell, and run from Γ up to the wave that doubles the primitive cell. A point with * is interpolated, which is least sure for the lowest branches, and can make a real mode imaginary. At ζ = 0 the longitudinal modes have their shift for that direction.", "A negative frequency is an imaginary one.", "Wavevectors q are in the reciprocal axes of the conventional cell. After ≡ comes the shortest equivalent one.", "The values leave out spin–orbit coupling.", "The remaining notes are on the crystal's structure and ground state.", "A real form can lie above another if it is made at high pressure or temperature. DFT can also misrank two forms, as r²SCAN puts rutile above anatase, and hcp Co above bcc.", "In our tests on compounds of Rh, Ir, Pd, Pt or Au with oxygen or a halogen, the gap in r²SCAN was typically 30 to 50% narrower than HSE06's, which may itself be too wide."], "caution": "Some of these results are doubtful; see the notes after them.", "structure": {"cell": {"a": 7.596, "c": 7.254}, "sites": [["K", "3a", 0, 0, 0], ["Au", "3b", 0, 0, 0.5], ["F", "18h", 0.1157, 0.8843, 0.659]], "relaxed_in": "r²SCAN", "starting_structure": "a measured one from the Crystallography Open Database"}, "values": {"has_imaginary_modes": true, "most_imaginary_frequency_cm-1": -49, "most_imaginary_at": "Γ", "highest_frequency_cm-1": 663, "optical_frequencies_at_gamma_cm-1": [-49, 88, 88, 89, 89, 126, 213, 217, 217, 242, 246, 246, 260, 260, 288, 594, 594, 602, 624, 625, 625], "highest_longitudinal_frequency_at_gamma_cm-1": 661, "frequencies_at_zone_boundary_cm-1": {"q = (1/2, 0, 1/2)": [30, 49, 50, 60, 63, 66, 100, 105, 138, 201, 217, 223, 228, 244, 248, 259, 274, 293, 593, 594, 600, 624, 629, 663], "q = (0, 1/2, 1)": [35, 40, 57, 63, 83, 85, 88, 97, 126, 193, 218, 218, 224, 243, 245, 262, 279, 294, 592, 597, 599, 619, 641, 648], "q = (0, 0, 3/2) ≡ (0, 1, 1/2)": [44, 62, 62, 63, 63, 100, 100, 115, 125, 199, 199, 207, 221, 241, 241, 274, 274, 300, 597, 597, 599, 623, 623, 635]}, "dispersion_cm-1": {"(ζ, 0, 0)": {"ζ = 0": [-49, 0, 0, 0, 88, 89, 89, 122, 126, 213, 217, 217, 242, 246, 247, 260, 263, 288, 594, 594, 602, 624, 625, 659], "ζ = 3/8*": [23, 23, 39, 46, 76, 79, 96, 108, 127, 207, 211, 216, 236, 246, 246, 263, 270, 290, 593, 595, 600, 624, 632, 652], "ζ = 3/4*": [36, 44, 59, 68, 71, 85, 94, 95, 126, 199, 207, 222, 222, 244, 245, 268, 275, 294, 592, 595, 599, 626, 643, 644], "ζ = 9/8*": [38, 48, 52, 72, 73, 89, 92, 93, 125, 199, 207, 219, 223, 243, 244, 270, 275, 294, 592, 594, 599, 629, 640, 646], "ζ = 3/2": [35, 40, 57, 63, 83, 85, 88, 97, 126, 193, 218, 218, 224, 243, 245, 262, 279, 294, 592, 597, 599, 619, 641, 648]}, "(ζ, ζ, 0)": {"ζ = 0": [-49, 0, 0, 0, 88, 89, 89, 122, 126, 213, 217, 217, 242, 246, 247, 260, 263, 288, 594, 594, 602, 624, 625, 659], "ζ = 1/6*": [-10, 16, 23, 38, 77, 87, 92, 114, 126, 209, 214, 216, 238, 246, 247, 262, 269, 289, 592, 595, 601, 624, 629, 655], "ζ = 1/4*": [22, 29, 50, 51, 70, 85, 90, 106, 127, 203, 212, 218, 234, 246, 246, 262, 273, 291, 591, 596, 600, 623, 633, 651], "ζ = 1/3*": [28, 34, 58, 63, 72, 85, 88, 100, 127, 197, 213, 220, 229, 245, 245, 262, 276, 292, 591, 597, 599, 621, 637, 649], "ζ = 1/2": [35, 40, 57, 63, 83, 85, 88, 97, 126, 193, 218, 218, 224, 243, 245, 262, 279, 294, 592, 597, 599, 619, 641, 648]}, "(0, 0, ζ)": {"ζ = 0": [-49, 0, 0, 0, 88, 88, 89, 89, 155, 213, 217, 217, 242, 246, 246, 260, 260, 291, 594, 594, 602, 625, 625, 661], "ζ = 3/8*": [-24, 14, 14, 42, 77, 77, 102, 102, 142, 213, 213, 215, 238, 247, 247, 262, 262, 292, 592, 592, 604, 633, 633, 657], "ζ = 3/4": [36, 36, 53, 64, 73, 73, 98, 98, 128, 207, 207, 220, 228, 245, 245, 269, 269, 294, 593, 593, 599, 638, 638, 654], "ζ = 9/8*": [36, 54, 54, 73, 73, 92, 92, 100, 124, 201, 201, 214, 224, 243, 243, 273, 273, 296, 593, 593, 599, 632, 632, 642], "ζ = 3/2": [44, 62, 62, 63, 63, 100, 100, 115, 125, 199, 199, 207, 221, 241, 241, 274, 274, 300, 597, 597, 599, 623, 623, 635]}}, "density_of_states": {"bin_width_cm-1": 40, "percent_of_modes": [6, 16, 11, 4, 2, 14, 17, 4, 0, 0, 0, 0, 0, 0, 11, 9, 5], "percent_imaginary": 0.3}, "mean_frequency_cm-1": null, "zero_point_energy_meV_per_atom": null, "vibrational_entropy_J_per_K_mol_atoms": null, "isochoric_heat_capacity_J_per_K_mol_atoms": null}, "ground_state": {"method": "r²SCAN", "program": "our DFT code", "energy_above_hull_meV_per_atom": 6, "magnetic_order": "none"}, "notes_on_the_results": {"notes": ["There are imaginary modes at 1 of the 6 wavevectors that were calculated. The lowest calculated mode is 49i cm⁻¹ at Γ. It has 100% of its kinetic energy on F, and moves the atoms mostly perpendicular to c. F moves furthest. So the crystal would distort at 0 K, unless zero-point motion prevents it. Heat can make such a structure stable, which harmonic phonons can't show.", "The sums over the modes don't count as values, since they need every mode to be real. With every imaginary mode, which is 0.3% of all, taken as a real one of the same size, the sums over the zone give a mean frequency of 272 cm⁻¹, a zero-point energy of 50.7 meV per atom, and at 298 K an entropy of 29.9 and a heat capacity of 20.7 J/(K·mol of atoms). The lowest gap in the spectrum runs from 155 to 193 cm⁻¹.", "The remaining notes are on the crystal's structure and ground state.", "The crystal lies 6 meV per atom above another structure of this formula, one from our own calculations in space group R-3."]}, "run_times": {"this_property": ["Our DFT code, r²SCAN single point, 28 runs: from 7 s (8 atoms, 128 k-points) to 25 s (16 atoms, 64 k-points) on 4 vCPUs (AMD EPYC), summing to 9.2 min.", "Our DFT code, r²SCAN single point, 10 runs (32 atoms, 32 k-points): 10 to 20 s each on 16 vCPUs (AMD EPYC), summing to 2.8 min.", "Our DFT code, r²SCAN DFPT permittivity and Born charges with their ground state (8 atoms, 128 k-points, further k-points of its own for the field's response): 11 s on 16 vCPUs (AMD EPYC).", "phonopy, phonon spectrum and thermal properties from given force constants (8 atoms): 2 s on 4 vCPUs (AMD EPYC).", "phonopy, phonon density of states from given force constants (8 atoms): 2 s on 4 vCPUs (AMD EPYC).", "phonopy, phonon dispersion from given force constants (8 atoms): 1 s on 4 vCPUs (AMD EPYC).", "Together these used 85 vCPU-minutes."]}}